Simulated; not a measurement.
{"formula": "Ca2Zn4Ga3Sn", "space_group": "P-4m2", "property": "optical response and colour of a metal", "method": {"name": "r²SCAN", "program": "dft", "known_error": "In our tests on 21 metals, its reflectance near 633 nm missed the measured one by 4 percentage points in the median, but by 19 to 28 in copper, TiN and AuAl₂, and in an earlier test by 38 in VN."}, "notes": ["The spectrum is that of independent particles, without local fields or spin–orbit coupling. The free electrons' damping isn't calculated, but taken as 0.1 eV. The transitions between bands are smeared by 0.1 eV, and their lifetimes, which would smooth peaks and dips, are left out.", "A reflectance is a flat surface's at normal incidence, and the colour is that of its mirror reflection in daylight. They and ε are means over polarisations. The film is free-standing and has that mean ε, and the sunlight is AM1.5G. The sphere is far smaller than the wavelength, and a value for a range is a mean over photon energy. The dip is the lowest clear local minimum from 390 to 750 nm, and its place is only rough.", "The lowest plasmon is taken as the first energy at which ε₁ rises through zero with an ε₂ under 2, or under 5 if that zero is sharp. The strongest peak of energy loss can lie far higher. Over 8 eV ε₁ often grazes zero, so the plasmon can be many eV wide, and another zero could have counted. Its energy hasn't been tested against measurement.", "The remaining notes are on the crystal's structure and ground state.", "r²SCAN puts grey tin, the reference for Sn, about 0.1 eV per atom too far below white tin, the metal (against the real difference in Mehl et al., arXiv:2010.07168). So a metal's formation energy can be about 0.1 eV too high for each Sn atom, as our fit to measured intermetallics also finds, with a wide scatter. That changes its energy above the hull only where elemental Sn is a competing phase."], "values": {"unscreened_plasma_energy_of_free_electrons_eV": 5.64, "least_unscreened_plasma_energy_over_polarisations_eV": 4.7, "polarisation_of_plasmon_and_onset": "across c", "lowest_plasmon_eV": 12.83, "interband_onset_eV": null, "reflectance_percent": {"450 nm": 57, "550 nm": 58, "633 nm": 57, "650 nm": 58}, "permittivity_at_633_nm": {"ε1": 0.08, "ε2": 22}, "dip_in_reflectance": {"wavelength_nm": 600, "reflectance_percent": 54}, "interband_ε2": {"0.5 eV": 29, "0.75 eV": 25, "1 eV": 17, "1.25 eV": 11, "1.5 eV": 17, "2 eV": 21, "3 eV": 21, "5 eV": 5.6}, "colour_CIELAB": {"L*": 80, "a*": -1, "b*": 0, "C*": 1}, "sunlight_absorbed_by_an_opaque_piece_percent": 39, "daylight_through_a_10_nm_film_percent": 19, "width_of_hyperbolic_range_eV": 0.0, "absorption_of_a_small_sphere_in_water_um2_per_um3": {"400 to 700 nm": 12, "700 to 1350 nm": 6.3}, "mean_interband_ε2_from_800_to_2500_nm": 18}, "structure": {"cell": {"a": 4.219, "c": 11.132}, "sites": [["Ca", "2g", 0, 0.5, 0.2354], ["Zn", "1a", 0, 0, 0], ["Zn", "1b", 0.5, 0.5, 0], ["Zn", "2g", 0, 0.5, 0.6511], ["Ga", "1c", 0.5, 0.5, 0.5], ["Ga", "2g", 0, 0.5, 0.8698], ["Sn", "1d", 0, 0, 0.5]], "relaxed_in": "r²SCAN", "starting_structure": "a calculated one from the Alexandria database"}, "ground_state": {"method": "r²SCAN", "program": "dft", "energy_above_hull_meV_per_atom": 44, "magnetic_order": "none"}, "notes_on_the_results": {"notes": ["The free electrons' plasma energy is 5.64 eV (6.0 across c and 4.7 along c). The plasmon is given for light polarised across c, where the crystal conducts best. That polarisation's ε₁ first rises through zero at 1.41 eV, but with an ε₂ of 15 that is too damped to count as a plasmon. The lowest zero that is sharp, or has little loss, is the plasmon at 12.83 eV.", "Up to 8 eV, the mean ε₂ of the transitions between bands has a local peak of 28 at 1.7 eV. For light polarised across c, the ε₂ of the transitions between bands is already over 1 at 0.3 eV, the lowest energy that is looked at, so no onset is given. A clear window, in which it stays under 1 just above the plasmon, is looked for only where the plasmon lies under 5 eV.", "At 633 nm, by axis, ε is −3.9 + 20i across c and 8.1 + 26i along c. Depending on the polarisation, it reflects 58% across c and 54% along c, a contrast of 4 points.", "Between 0.5 and 5 eV, a small sphere of it in water absorbs with its most prominent peak at 1.33 eV, where its cross-section for each volume is 9.1 μm² per μm³ and ε is −5.1 + 14i for the polarisation that absorbs most. By 5 eV that cross-section has risen further, to 84. The sphere's plasmon needs ε₁ near −3.5 and a small ε₂.", "From 1.70 eV to 2.09 eV, ε₁ is negative for one polarisation and positive for another, and that is the widest of several such stretches. But to count as hyperbolic it has to be larger in size than ε₂ in both, and no such range is 0.05 eV wide. Within that stretch it comes nearest at 1.84 eV, where ε is −6.4 + 24i across c and 10 + 24i along c."]}, "run_times": {"this_property": ["r²SCAN single point with independent-particle optics (10 atoms, 300 k-points, 75-point k-mesh for the optics, 130 bands, k·p interpolation between the k-points): 80 s on 4 vCPUs (AMD EPYC)."]}}